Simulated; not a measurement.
{"formula": "NaLiB2N2H10", "space_group": "P-1", "property": "spin–orbit splittings at the band edges", "method": {"name": "r²SCAN with spin–orbit coupling", "program": "dft", "known_error": "In our tests on 11 semiconductors with no atom heavier than tellurium, r²SCAN's split-off energies were typically 5% under the measured ones (in Carrier and Wei, arXiv:cond-mat/0403409), while its gaps are usually too narrow, and its spin splittings have had only one test against measurement (Sakano et al., arXiv:1205.3005)."}, "notes": ["The bands, and so the gap, were made self-consistent with spin–orbit coupling, with no atom moved.", "The crystal has an inversion, which with time reversal keeps every level twofold, so no band's spins are split.", "Coordinates of k are in the reciprocal axes of the conventional cell.", "The remaining notes are on the crystal's structure and ground state.", "The gap in r²SCAN+rVV10 is typically 20 to 30% too narrow, by our tests."], "caution": "The crystal's structure or ground state is in some doubt; see the notes after the results.", "structure": {"cell": {"a": 4.867, "b": 6.816, "c": 8.739, "alpha": 102.79, "beta": 102.88, "gamma": 102.53}, "sites": [["Na", "2i", 0.1581, 0.2684, 0.4799], ["Li", "2i", 0.4766, 0.0569, 0.8651], ["B", "2i", -0.0078, 0.8708, 0.2567], ["B", "2i", 0.3962, 0.6748, 0.7019], ["N", "2i", 0.1539, 0.7517, 0.1522], ["N", "2i", 0.5412, 0.7744, 0.8893], ["H", "2i", 0.0342, 0.9703, 0.7851], ["H", "2i", 0.1388, 0.5748, 0.6758], ["H", "2i", 0.14, 0.927, 0.4003], ["H", "2i", 0.2113, 0.6392, 0.2013], ["H", "2i", 0.0228, 0.6725, 0.0373], ["H", "2i", 0.2566, 0.2317, 0.7511], ["H", "2i", 0.2371, 0.1824, 0.0899], ["H", "2i", 0.4017, 0.812, 0.6303], ["H", "2i", 0.5002, 0.3387, 0.0534], ["H", "2i", 0.5257, 0.554, 0.642]], "relaxed_in": "r²SCAN+rVV10", "starting_structure": "a measured one from the Crystallography Open Database"}, "values": {"r²SCAN_gap_without_the_coupling_eV": 4.55, "r²SCAN_gap_with_the_coupling_eV": 4.55, "valence_top_at": "zone-boundary point k = (0.5, 0, −0.5)", "conduction_bottom_at": "near k = (0.07, −0.11, 0.41)", "valence_spin_splitting_meV": 0, "valence_spin_splitting_coefficient_α_eV_Å": 0, "conduction_spin_splitting_meV": 0, "conduction_spin_splitting_coefficient_α_eV_Å": 0}, "ground_state": {"method": "r²SCAN+rVV10", "program": "dft", "energy_above_hull_meV_per_atom": 35, "magnetic_order": "none"}, "notes_on_the_results": {"notes": ["Without the coupling, neither edge is a threefold level that lies clear of the other bands, so no split-off energy is given.", "The remaining notes are on the crystal's structure and ground state.", "Its volume ends 9% smaller than in the measured structure from which it began, which is beyond the usual error.", "Learned potentials relaxed some other structures of this formula and put them higher, and DFT didn't calculate them, so one may still be lower."]}, "run_times": {"this_property": ["r²SCAN single point, 2 runs (32 atoms): 6 s (40 k-points) and 12 s (160 k-points) on 16 vCPUs (AMD EPYC).", "r²SCAN single point with band energies, 3 runs (32 atoms, 40 k-points): from 7 s (bands at 45 k-points) to 12 s (bands at 155 k-points) on 16 vCPUs (AMD EPYC), summing to 26 s.", "r²SCAN+SOC single point with band energies (32 atoms, 40 k-points, with a search for the band edges over many further k-points): 13 s on 16 vCPUs (AMD EPYC).", "Together these used 15 vCPU-minutes."]}}